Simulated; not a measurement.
{"formula": "Sc6C2O", "space_group": "Pnnm", "property": "a calculation that gave no result", "of": {"calculation": "magnetocrystalline anisotropy", "settings": {"functional": "r2SCAN", "self-consistent": false}}, "method": {"name": "magnetocrystalline anisotropy, for the crystal as relaxed in r²SCAN", "program": "dft"}, "caution": "The crystal's structure or ground state is in some doubt; see the notes after the results.", "structure": {"cell": {"a": 5.407, "b": 5.612, "c": 9.73}, "sites": [["Sc", "4g", 0.227, 0.1622, 0], ["Sc", "8h", 0.2452, 0.6666, 0.1644], ["C", "4e", 0, 0, 0.1744], ["O", "2c", 0, 0.5, 0]], "relaxed_in": "r²SCAN", "starting_structure": "a calculated one from the Alexandria database"}, "ground_state": {"method": "r²SCAN", "program": "dft", "energy_above_hull_meV_per_atom": 87, "magnetic_order": "ferromagnetic", "kind_of_order_is_decided_in_this_method": false}, "notes_on_the_results": {"notes": ["The anisotropy is not settled, since the spins' response to spin–orbit coupling could not be solved.", "The remaining notes are on the crystal's structure and ground state.", "Another structure of this formula, one from Alexandria in space group C2/m, lies 57 meV per atom below the crystal.", "The magnetic order is undecided, since the lowest states are too close to rank with confidence. DFT often gives a metal weak moments that the real one lacks, so this one's may not be real."]}, "run_times": {"this_calculation": ["r²SCAN single point with force-theorem magnetic anisotropy, stopped by an error (18 atoms, 128 k-points, spin-polarised): 2.0 min on 16 vCPUs (Intel Xeon)."]}}